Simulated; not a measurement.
{"formula": "C11H9CuN2O6P", "space_group": "P-1", "property": "electric field gradients and quadrupole couplings", "method": {"name": "r²SCAN+rVV10", "program": "dft", "known_error": "In our tests on 74 crystals, none a known magnet or with a U, 83 quadrupole couplings lay typically 10% from the measured ones, but small ones can be far off, and in four salts with nearly degenerate d orbitals Fe's Mössbauer splittings were mostly 1.6 to 3 times too large."}, "notes": ["The gradients are for atoms at rest. Vzz is the tensor's principal value of largest size. A coupling is the size of eQVzz/h, for the isotope's tabulated quadrupole moment Q (Stone, IAEA, INDC(NDS)-0833, 2021). A site's number counts its element's sites in the structure's order.", "The gradients are those of the magnetic state, whose order, uneven filling of the orbitals or slight distortion can give a site a gradient or an asymmetry that the structure's symmetry forbids. Where it makes a site's atoms differ, the largest is given. An NQR line leaves out the hyperfine field of that order, which would split it.", "Our tests had no ²H, and no ¹⁴N in a molecule. Where water or a CH₃, NH₃ or NH₄ group turns, a measured coupling is an average, and can be far smaller.", "The remaining notes are on the crystal's structure and ground state.", "r²SCAN binds monovalent Cu in oxides too weakly against divalent Cu and the metal, by about 0.1 eV for each Cu atom in our test against measurement. So it makes Cu₂O unstable against CuO and Cu, though the real one is stable.", "Without a U, the gap in r²SCAN+rVV10 of a compound with moments on an open d shell can be several times too narrow.", "r²SCAN+rVV10 can choose the wrong magnetic order, or give one to a crystal that really has none."], "caution": "Some of these results are doubtful; see the notes after them.", "values": {"sites": {"N1": {"Vzz_1e21_V_per_m2": -5.7, "asymmetry": 0.03, "isotope": "14N", "quadrupole_coupling_size_MHz": 2.82, "highest_NQR_line_MHz": 2.13}, "N2": {"Vzz_1e21_V_per_m2": -5.72, "asymmetry": 0.02, "isotope": "14N", "quadrupole_coupling_size_MHz": 2.83, "highest_NQR_line_MHz": 2.13}, "H1": {"Vzz_1e21_V_per_m2": 2.76, "asymmetry": 0.06, "isotope": "2H", "quadrupole_coupling_size_MHz": 0.191, "highest_NQR_line_MHz": 0.146}, "H2": {"Vzz_1e21_V_per_m2": 2.73, "asymmetry": 0.06, "isotope": "2H", "quadrupole_coupling_size_MHz": 0.188, "highest_NQR_line_MHz": 0.144}, "H3": {"Vzz_1e21_V_per_m2": 2.86, "asymmetry": 0.07, "isotope": "2H", "quadrupole_coupling_size_MHz": 0.198, "highest_NQR_line_MHz": 0.152}, "H4": {"Vzz_1e21_V_per_m2": 2.61, "asymmetry": 0.13, "isotope": "2H", "quadrupole_coupling_size_MHz": 0.181, "highest_NQR_line_MHz": 0.141}, "H5": {"Vzz_1e21_V_per_m2": 2.67, "asymmetry": 0.05, "isotope": "2H", "quadrupole_coupling_size_MHz": 0.185, "highest_NQR_line_MHz": 0.141}, "H6": {"Vzz_1e21_V_per_m2": 2.9, "asymmetry": 0.08, "isotope": "2H", "quadrupole_coupling_size_MHz": 0.201, "highest_NQR_line_MHz": 0.155}, "H7": {"Vzz_1e21_V_per_m2": 2.38, "asymmetry": 0.14, "isotope": "2H", "quadrupole_coupling_size_MHz": 0.165, "highest_NQR_line_MHz": 0.129}, "H8": {"Vzz_1e21_V_per_m2": 2.79, "asymmetry": 0.06, "isotope": "2H", "quadrupole_coupling_size_MHz": 0.192, "highest_NQR_line_MHz": 0.147}, "H9": {"Vzz_1e21_V_per_m2": 2.83, "asymmetry": 0.04, "isotope": "2H", "quadrupole_coupling_size_MHz": 0.195, "highest_NQR_line_MHz": 0.148}, "Cu": {"Vzz_1e21_V_per_m2": -8.57, "asymmetry": 0.19, "Vzz_axis": "at 83° to its shortest bond (to O)", "isotope": "63Cu", "quadrupole_coupling_size_MHz": 45.6, "highest_NQR_line_MHz": 22.9}, "C1": {"Vzz_1e21_V_per_m2": 3.87, "asymmetry": 0.17}, "C2": {"Vzz_1e21_V_per_m2": 3.23, "asymmetry": 0.98}, "C3": {"Vzz_1e21_V_per_m2": 3.35, "asymmetry": 0.06}, "C4": {"Vzz_1e21_V_per_m2": 2.74, "asymmetry": 0.25}, "C5": {"Vzz_1e21_V_per_m2": -1.88, "asymmetry": 0.87}, "C6": {"Vzz_1e21_V_per_m2": 3.54, "asymmetry": 0.21}, "C7": {"Vzz_1e21_V_per_m2": -2.19, "asymmetry": 0.89}, "C8": {"Vzz_1e21_V_per_m2": 3.55, "asymmetry": 0.93}, "C9": {"Vzz_1e21_V_per_m2": 3.05, "asymmetry": 0.23}, "C10": {"Vzz_1e21_V_per_m2": 3.27, "asymmetry": 0.11}, "C11": {"Vzz_1e21_V_per_m2": 4.01, "asymmetry": 0.07}, "P": {"Vzz_1e21_V_per_m2": -3.0, "asymmetry": 0.63}, "O1": {"Vzz_1e21_V_per_m2": 10.2, "asymmetry": 0.38, "isotope": "17O", "quadrupole_coupling_size_MHz": 6.33, "highest_NQR_line_MHz": 1.85}, "O2": {"Vzz_1e21_V_per_m2": -11.2, "asymmetry": 0.73, "isotope": "17O", "quadrupole_coupling_size_MHz": 6.96, "highest_NQR_line_MHz": 1.92}, "O3": {"Vzz_1e21_V_per_m2": 9.24, "asymmetry": 0.31, "isotope": "17O", "quadrupole_coupling_size_MHz": 5.72, "highest_NQR_line_MHz": 1.68}, "O4": {"Vzz_1e21_V_per_m2": 11.5, "asymmetry": 0.86, "isotope": "17O", "quadrupole_coupling_size_MHz": 7.1, "highest_NQR_line_MHz": 1.92}, "O5": {"Vzz_1e21_V_per_m2": 11.0, "asymmetry": 0.87, "isotope": "17O", "quadrupole_coupling_size_MHz": 6.8, "highest_NQR_line_MHz": 1.84}, "O6": {"Vzz_1e21_V_per_m2": -12.5, "asymmetry": 0.48, "isotope": "17O", "quadrupole_coupling_size_MHz": 7.71, "highest_NQR_line_MHz": 2.22}}}, "structure": {"cell": {"a": 8.157, "b": 8.626, "c": 9.327, "alpha": 102.76, "beta": 104.67, "gamma": 105.66}, "sites": [["N", "2i", 0.061, 0.4647, 0.2823], ["N", "2i", 0.2717, 0.3644, 0.4666], ["H", "2i", 0.002, 0.8981, 0.3667], ["H", "2i", 0.1154, 0.5989, 0.9388], ["H", "2i", 0.159, 0.3158, 0.8942], ["H", "2i", 0.2552, 0.0305, 0.8768], ["H", "2i", 0.3725, 0.1729, 0.4858], ["H", "2i", 0.3668, 0.7296, 0.7457], ["H", "2i", 0.452, 0.932, 0.2147], ["H", "2i", 0.437, 0.6804, 0.234], ["H", "2i", 0.4442, 0.393, 0.1052], ["Cu", "2i", 0.1072, 0.2481, 0.2497], ["C", "2i", 0.0178, 0.7751, 0.3434], ["C", "2i", 0.0477, 0.4991, 0.8284], ["C", "2i", 0.0729, 0.344, 0.802], ["C", "2i", 0.1332, 0.7385, 0.4588], ["C", "2i", 0.1527, 0.5797, 0.4253], ["C", "2i", 0.2362, 0.8794, 0.6098], ["C", "2i", 0.2678, 0.5193, 0.533], ["C", "2i", 0.3742, 0.2955, 0.5484], ["C", "2i", 0.3687, 0.6071, 0.6888], ["C", "2i", 0.48, 0.3785, 0.7037], ["C", "2i", 0.4761, 0.5361, 0.7741], ["P", "2i", 0.2119, 0.9633, 0.0768], ["O", "2i", 0.0345, 0.8311, 0.9676], ["O", "2i", 0.1488, 0.912, 0.6998], ["O", "2i", 0.2074, 0.0703, 0.2273], ["O", "2i", 0.2975, 0.0868, 0.9924], ["O", "2i", 0.3408, 0.8619, 0.1208], ["O", "2i", 0.3974, 0.9556, 0.6298]], "relaxed_in": "r²SCAN+rVV10", "starting_structure": "a measured one from the Crystallography Open Database"}, "ground_state": {"method": "r²SCAN+rVV10", "program": "dft", "energy_above_hull_meV_per_atom": 196, "magnetic_order": "ferromagnetic", "kind_of_order_is_decided_in_this_method": false}, "notes_on_the_results": {"notes": ["By Löwdin's projections, Cu's d orbitals hold 9.28 electrons, and dxy + dx²−y² − (dxz + dyz)/2 − dz² is −0.58, with z along the axis of Vzz. These counts move charge from anions to cations, so they compare only between sites with like neighbours, and to about 0.03 electron. A positive imbalance makes Vzz more positive, but uneven p orbitals, which aren't counted, often outweigh it.", "Where the asymmetry is near 1, Vzz's sign and axis say little.", "The remaining notes are on the crystal's structure and ground state.", "Its volume ends 5% smaller than in the measured structure from which it began. The calculation leaves out thermal and zero-point expansion.", "The magnetic order is undecided, since the lowest states are too close to rank with confidence.", "The gap depends on the order: in r²SCAN+rVV10 and on the same k-points, another state, with opposed spins and no net moment, has a gap that is 0.07 eV wider."]}, "run_times": {"this_property": ["r²SCAN+rVV10 single point with electric field gradients (60 atoms, 80 k-points, spin-polarised): 82 s on 16 vCPUs (AMD EPYC).", "r²SCAN+rVV10 single point (60 atoms, 80 k-points, spin-polarised): 96 s on 16 vCPUs (AMD EPYC).", "Together these used 47 vCPU-minutes."]}}